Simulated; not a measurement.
{"formula": "AgFeSi2O6", "space_group": "C2/c", "property": "band gap and magnetic moments under pressure", "method": {"name": "r²SCAN+U (U = 2.5 eV on Fe), from cells of slightly less and more volume with the shape and atoms relaxed, at 0 K", "program": "dft", "known_error": "In our tests of r²SCAN on nine mostly stiff crystals without moments, the gap's dE/d ln V was on average 1.0 eV from the measured one and its dE/dP 7 meV per GPa, though a soft crystal's error per GPa can be many times that, and those tests say nothing of a magnet's slopes."}, "notes": ["The remaining notes are on the crystal's structure and ground state.", "In our tests on oxides, the gap in r²SCAN with a U missed measured ones by 0.5 eV on average, and was about as often too wide as too narrow.", "r²SCAN+U can choose the wrong magnetic order, or give one to a crystal that really has none."], "values": {"gap_slope_with_pressure_meV_per_GPa": 12.0, "gap_slope_with_log_volume_eV": -1.58, "least_direct_gap_slope_with_log_volume_eV": -1.6, "log_moment_slope_with_log_volume": 0.07, "hydrostatic_bulk_modulus_GPa": 132}, "structure": {"cell": {"a": 9.736, "b": 8.952, "c": 5.335, "beta": 106.89}, "sites": [["Ag", "4e", 0, 0.2037, 0.25], ["Fe", "4e", 0, 0.6055, 0.25], ["Si", "8f", 0.211, 0.0874, 0.7742], ["O", "8f", 0.1143, 0.429, 0.132], ["O", "8f", 0.1509, 0.0069, 0.9981], ["O", "8f", 0.1456, 0.2527, 0.7164]], "relaxed_in": "r²SCAN+U (U = 2.5 eV on Fe)", "starting_structure": "a calculated one from the Open Quantum Materials Database"}, "ground_state": {"method": "r²SCAN+U", "program": "dft", "energy_above_hull_meV_per_atom": 32, "band_gap_eV": 2.06, "magnetic_order": "antiferromagnetic"}, "notes_on_the_results": {"notes": ["With 2% less and more volume (steps of 0.02 in ln V), and the shape and atoms relaxed, in the same magnetic order, the pressure changes by +2.77 and −2.50 GPa, which is a bulk modulus of 132 GPa. Each 1% of volume changes a by 0.42%, b by 0.31% and c by 0.36%, and the angles too.", "The r²SCAN+U gap changes by +30 meV when squeezed and by −33 meV when stretched, so dE/d ln V is −1.58 eV and dE/dP is 12.0 meV per GPa.", "The gap stays direct, so the least direct gap has nearly the same slope.", "The integral of the spin density's size, which is 0.48 μB per atom, changes by −0.14% when squeezed and by +0.15% when stretched, so d ln m/d ln V is 0.07."]}, "run_times": {"this_property": ["r²SCAN+U relaxation in a fixed cell, 9 runs (40 atoms, 84 k-points, spin-polarised): from 46 s (4 steps) to 2.2 min (6 steps) on 16 vCPUs (Intel Xeon), summing to 13 min.", "r²SCAN+U single point with band energies, 3 runs (40 atoms, 84 k-points, bands at 57 k-points, spin-polarised): 39 to 57 s each on 16 vCPUs, summing to 2.5 min.", "Together these used 4.0 vCPU-hours."]}}